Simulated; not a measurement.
{"formula": "HfZrO4", "space_group": "P-4m2", "property": "Seebeck coefficient against doping and temperature", "of": {"carriers": "electrons"}, "method": {"name": "Boltzmann equation at a constant relaxation time, on HSE06's bands with spin–orbit coupling, as our own script fitted them to its levels and r²SCAN's", "program": "The DFT code and BoltzTraP2 26.3.1"}, "notes": ["BoltzTraP2 interpolated the bands from 327 k-points that symmetry leaves distinct, and misses further points near the edges by about 1 meV.", "Each mass is that of one parabolic band with as many electrons and the same conductivity or Seebeck coefficient.", "The values without an axis are for grains of all orientations side by side.", "While one sign of carrier conducts, the coefficient depends on how the relaxation time changes with energy, and not on its length. The second set of values has scattering in proportion to the density of states, which in doped crystals missed measurements by more, nearly always falling short, and sometimes had the wrong sign.", "Doping only moves the Fermi level in the static crystal's bands, which is crude at 10²¹ per cm³. Phonon drag and polarons are left out, and whether the crystal can be so doped or so heated isn't calculated.", "The remaining notes are on the crystal's structure and ground state.", "The gap in r²SCAN is typically 20 to 30% too narrow, by our tests."], "caution": "Some of these results are doubtful; see the notes after them.", "structure": {"cell": {"a": 3.589, "c": 5.215}, "sites": [["Hf", "1a", 0, 0, 0], ["Zr", "1c", 0.5, 0.5, 0.5], ["O", "2g", 0, 0.5, 0.1951], ["O", "2g", 0, 0.5, 0.6979]], "relaxed_in": "r²SCAN", "starting_structure": "an ordered model of a disordered alloy, made by putting other elements into a structure from the Materials Project or the Crystallography Open Database and relaxing it with the learned potential PET-OMat"}, "values": {"net_doping_per_cm3": [1e+18, 1e+19, 1e+20, 1e+21], "seebeck_coefficient_microvolt_per_K": {"300 K": [-496, -301, -129, -77], "600 K": [-622, -426, -244, -135], "900 K": [-722, -525, -334, -180]}, "seebeck_coefficient_with_scattering_by_density_of_states_microvolt_per_K": {"300 K": [-440, -246, -81, 26], "600 K": [-532, -334, -146, -3], "900 K": [-601, -403, -210, -46]}, "seebeck_coefficient_by_axis_microvolt_per_K": {"a": {"300 K": [-496, -301, -129, -79], "600 K": [-624, -428, -246, -138], "900 K": [-725, -528, -337, -182]}, "c": {"300 K": [-495, -299, -126, -58], "600 K": [-607, -410, -226, -108], "900 K": [-700, -502, -311, -162]}}, "conductivity_over_relaxation_time_1e18_per_ohm_m_s": {"300 K": [0.03, 0.3, 2.8, 20], "600 K": [0.026, 0.25, 2.4, 18], "900 K": [0.02, 0.2, 1.9, 16]}, "conductivity_over_relaxation_time_by_axis_1e18_per_ohm_m_s": {"a": {"300 K": [0.039, 0.39, 3.7, 27], "600 K": [0.034, 0.33, 3.2, 25], "900 K": [0.026, 0.26, 2.5, 21]}, "c": {"300 K": [0.012, 0.12, 1.1, 6.7], "600 K": [0.0094, 0.094, 0.88, 5.6], "900 K": [0.0066, 0.065, 0.62, 4.6]}}, "fermi_level_above_the_conduction_band_bottom_eV": {"300 K": [-0.08, -0.02, 0.06, 0.23], "600 K": [-0.23, -0.11, 0.02, 0.2], "900 K": [-0.43, -0.25, -0.06, 0.15]}, "conductivity_mass_in_electron_masses": {"300 K": [0.94, 0.94, 0.99, 1.4], "600 K": [1.1, 1.1, 1.2, 1.5], "900 K": [1.4, 1.4, 1.5, 1.8]}, "seebeck_mass_in_electron_masses": {"300 K": [1.0, 1.0, 1.1, 2.7], "600 K": [1.4, 1.4, 1.5, 2.6], "900 K": [2.0, 2.0, 2.1, 2.7]}, "highest_power_factor_over_relaxation_time_1e10_W_per_m_K2_s": {"300 K": 12, "600 K": 33, "900 K": 50}, "doping_at_that_power_factor_per_cm3": {"300 K": 1e+21, "600 K": 1e+21, "900 K": 1e+21}, "seebeck_coefficient_at_that_power_factor_microvolt_per_K": {"300 K": -77, "600 K": -135, "900 K": -180}, "with_a_coefficient_of_at_least_100_microvolt_per_K": {"highest_power_factor_over_relaxation_time_1e10_W_per_m_K2_s": {"300 K": 4.8}, "doping_at_that_power_factor_per_cm3": {"300 K": 2e+20}, "seebeck_coefficient_at_that_power_factor_microvolt_per_K": {"300 K": -101}}, "gap_of_these_bands_eV": 5.96}, "ground_state": {"method": "r²SCAN", "program": "dft", "energy_above_hull_meV_per_atom": 38, "magnetic_order": "none"}, "notes_on_the_results": {"notes": ["The bands are r²SCAN's, corrected by a fit to HSE06's own levels at 64 k-points. Near the edges the fit misses a point that is left out of it by about 4 meV, on average.", "The bands have a gap of 5.96 eV, against a gap of 4.84 eV in r²SCAN with spin–orbit coupling.", "Within 0.3 eV of their bottom, the conduction bands have minima at Γ (one valley), at X (2 valleys, 0.20 eV higher) and at Γ (one valley, 0.26 eV higher). Valleys with a barrier of under 15 meV between them count as one.", "The highest power factor is sought among the dopings of 10¹⁷ to 10²¹ per cm³ that give the coefficient the carriers' own sign, and leave the Fermi level within 0.5 eV of the gap. At 300, 600 and 900 K it is still rising at one of those limits. At 300 K its coefficient is under 100 μV/K in size, so the carriers' own conduction of heat would leave a poor thermoelectric."], "on_the_method": {"known_error": "In our only tests with gaps over 1 eV in r²SCAN, on three oxides and TiCoSb, whose gaps reach 2.2 eV, it fell short of all 14 measured coefficients, typically by a third."}}, "run_times": {"this_property": ["r²SCAN+SOC single point with band energies, 5 runs (6 atoms, 150 k-points): from 11 s (bands at 4 k-points) to 21 s (bands at 72 k-points) on 4 vCPUs (AMD EPYC), summing to 79 s.", "r²SCAN+SOC single point with band energies, 2 runs (6 atoms, 150 k-points): 9 s (bands at 121 k-points) and 12 s (bands at 120 k-points) on 16 vCPUs (AMD EPYC).", "Gaussian-process model of a hybrid's correction to the bands, 3 runs: 2 to 3 s each on 4 vCPUs (AMD EPYC), summing to 7 s.", "HSE06+SOC single point with band energies, 2 runs (6 atoms, 72 k-points, light settings): 42 s (bands at 28 k-points) and 57 s (bands at 20 k-points) on 16 vCPUs (AMD EPYC).", "BoltzTraP2, band interpolation and Boltzmann transport (6 atoms, 18 bands, 327 irreducible k-points): 12 s on 4 vCPUs (AMD EPYC).", "BoltzTraP2, band interpolation and search for valleys (6 atoms, 18 bands, 327 irreducible k-points): 5 s on 4 vCPUs (AMD EPYC).", "Together these used 39 vCPU-minutes."]}}